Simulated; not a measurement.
{"defect": "a dangling bond on N, backed by two Si", "passivant": "H", "place": "4.4 Å into the amorphous Si₃N₄ from interface 1, Si₃N₄ under SiO₂", "stack": "SiO₂ on Si₃N₄", "series": ["one dangling bond's passivants (at H89, a dangling bond on N, backed by two Si) in a stack of SiO₂ on Si₃N₄, by the passivant", "H on the dangling bonds in a stack of SiO₂ on Si₃N₄"], "model": "The clean cell has 264 atoms and is 11.3 × 11.3 Å in the plane. It repeats 14 Å of amorphous Si₃N₄ and 12 Å of amorphous SiO₂, with no vacuum. The two glasses are one small, fully bonded network, of about 2.8 g/cm³ in the nitride and 2.3 in the oxide. 7% of the nitride's atoms are H, which its band edges and permittivity leave out. The cell is one of 48 networks that were annealed by switching bonds under a model of springs, with 11 H atoms on chosen sorts of site. The learned potential PET-MAD relaxed the lowest, and r²SCAN chose among eight for a low energy, a clean gap and a usual density. The cell was aged until 47 anneals and pushes with PET-MAD proposed nothing that r²SCAN put 0.01 eV lower. r²SCAN then relaxed its atoms and its period. A real interface has many local structures, and this is only one.", "method": "Plane-wave PAW DFT in our DFT code, with waves that fade out about a cutoff of 510 eV and end at 561, the one k-point (¼, ¼, ¼) and 0.01 eV of Gaussian smearing. The meta-GGA r²SCAN and the screened hybrid HSE06 each relaxed all the atoms, at a fixed lattice. The learned potential PET-MAD, which knows no charge, relaxed 11 starts of the bare defect and 14 with the passivant, and proposed their forms. Rough neutral single points, and then the relaxed states' orbitals, suggested which charges could be stable with the Fermi level between about -0.2 and 4.7 eV on HSE06's scale below. No charge past ±4 was tried, nor past ±2 in a cell that differs from the clean one only by an O atom or an added H. r²SCAN relaxed the likeliest forms, and any that were built by rule, with the charge +1, 0 or −1 when bare and +2 or 0 with the passivant. In each charge that the passivated one held, it also relaxed any new form among the lowest two that another learned potential found from those forms and 32 or more distortions. HSE06 relaxed the lowest of them, and further starts. Each charge's lowest state was then solved again with a free spin and a search for lower electronic states. A charge counts only if it stays at the defect, and its periodic images are removed by this study's own solution of Komsa and Pasquarello's model for layered dielectrics. The single points are only of the charges that HSE06 holds. So small a cell can't show a shallow level. A layer's band edges are calculated apart, in the same functional on a k-mesh, and lined up by the potential at its inner atoms. They are the bulk material's, and lack a thin layer's confinement, though a monolayer's are those of the lone sheet. A crystal's have r²SCAN's shift from spin–orbit coupling, which nothing else has, and a glass's lie in the tails of its bands. No energy has vibrations or temperature.", "known_errors": "Against 10 measured activation energies of H₂'s reaction with dangling bonds and of the H's loss, with zero-point terms, HSE06 was 0.35 eV off on average (16% of their size). That missed our marks, but beat predicting no change between like cases. The others' mean misses were: HISS 0.36 eV (17%), r²SCAN 0.39 eV (18%). At the Si and Ge of a channel, its barriers counted from H₂ in the gas were on average 0.33 eV too low (21%), and its energies to free an H atom 0.48 eV too high (18%). Some of the measured barriers count from H₂ dissolved in the oxide, which could move that first error by 0.1 eV (6%) either way. Those are all in Si, SiGe, SiC or SiO₂, and no other material's, passivant's or step's energy was checked. r²SCAN's anharmonic X–H stretches were on average 2.6% from 12 measured ones, some of them on free surfaces. That failed our check, as it did no better between like cases than predicting no change. Against 10 measured levels of dangling bonds at Si and SiC under SiO₂, HSE06 was 0.58 eV off on average (28% of the gap). That failed our check, as it did no better between like cases than predicting no change. On Si its +1/0 levels were on average 0.31 eV too low (28%), and its 0/−1 levels 0.13 eV too high (12%). On SiC those of a C adatom over a second-layer C, which may not be the measured centre, were 2.01 eV too high (62%). Against 46 measured levels of main-group defects in bulk crystals, placed in the middle of such stacks' channels, HSE06 gave a value for 43, and was 0.13 eV off on average (7% of the gap). That missed our marks, but beat predicting no change between like cases. Against 24 measured levels of transition metals placed likewise, HSE06 was 0.18 eV off on average (13% of the gap). That passed our check. Against 9 measured levels in insulators, which are less surely assigned, HSE06 gave a value for 7, and was 0.54 eV off on average (8% of the insulator's calculated gap), mostly too low. That missed our marks, but beat predicting no change between like cases. Against 36 measured valence offsets at insulators, HSE06 was 0.73 eV off on average (36% of their size), mostly too low. That missed our marks, but beat predicting no change between like cases. HSE06's isotropic hyperfine couplings were a median of 22% from 9 measured ones. That missed our marks, but beat predicting no change between like cases. This stack's HSE06 barrier for holes from amorphous Si₃N₄ into amorphous SiO₂, as a mean over its interfaces, is 0.28 eV (11%) under one laboratory's measurement. At the nitride's K centre (a dangling bond on Si with three N behind it), HSE06 had the neutral's spin on that Si, as measured, at 6 of 6 sites, and the measured negative U at 2 of 6 sites (with no value at 1). The mean of its two levels was 1.22 eV too low (27% of the gap). This is no independent check. A 4×4 k-mesh moved r²SCAN's formation energies of seven defects by up to 0.03 eV (about 1%) in a stack on Si that is 12 Å wide, and a Si vacancy's by 0.18 eV (about 5%) in one of 11 Å. The search for forms had one round unless the method says two, and it can miss a lower one, above all in a glass. After one round, a harder search put some charge over 0.1 eV lower in r²SCAN in 18 of 70 random defects, by 0.55 eV on average (19% of those formation energies) and up to 1.3. After two, a third round did so in 8 of 50 others, by 0.47 eV on average (23% of those formation energies) and up to 1.0. A state with fewer than two unpaired electrons had our DFT code's light search for lower electronic states, and its standard one lowered none of 180 such states. In 139 defects, VASP's r²SCAN levels on the same structures differed by 0.02 eV on average (0.8% of the first layer's HSE06 gap). In 73 cases drawn at random, a wider search from another seed found a passivated form over 0.1 eV lower in r²SCAN for 21, by up to 3.44 eV (74% of its binding energy). In 69 cases, VASP's r²SCAN binding energy on the same structures differed by 0.03 eV on average (0.5%).", "notes": ["The passivated site is the clean stack's own, which was built round this H.", "In each charge the search preferred forms in which the passivant stays as a cap on that atom. One with other bonds can be lower.", "Bare: A level within about 1 eV of an edge of amorphous Si₃N₄ may be that of a carrier which the glass traps by itself, beside the defect.", "With the passivant: Other charges were tried only in r²SCAN, which gave none that HSE06 took up. This cell can't show a shallow level."], "conventions": "Edges, levels and orbitals count from each functional's own valence edge of amorphous Si₃N₄, where that layer comes nearest to the bare defect. A built-in field makes that edge vary with depth, which moves any energy that changes the charge. A binding energy is what it takes to remove the passivant, and a reaction energy is negative where passivation gives energy off. An energy at an edge or at mid-gap has the Fermi level there in amorphous Si₃N₄, and each defect in its lowest held charge. Atoms keep their numbers in the clean stack, added ones follow those, and z runs across the layers. Each near atom is at its periodic image nearest the defect, so a bond may cross the cell's edge. An IAO charge is an atom's charge in our DFT code's intrinsic atomic orbitals.", "band_edges_eV": {"HSE06": {"amorphous Si₃N₄": {"valence": 0.0, "conduction": 4.44}, "amorphous SiO₂": {"valence": -2.41, "conduction": 5.06}}, "HISS": {"amorphous Si₃N₄": {"valence": 0.0, "conduction": 5.27}, "amorphous SiO₂": {"valence": -2.64, "conduction": 5.91}}, "TASK": {"amorphous Si₃N₄": {"valence": 0.0, "conduction": 4.51}, "amorphous SiO₂": {"valence": -2.35, "conduction": 6.15}}, "r²SCAN": {"amorphous Si₃N₄": {"valence": 0.0, "conduction": 3.55}, "amorphous SiO₂": {"valence": -2.18, "conduction": 4.18}}}, "binding_energy_eV": {"against a free H atom": {"with both in charge 0": {"HSE06": 4.88, "HISS": 4.97, "r²SCAN": 4.78}, "at the valence edge": {"HSE06": 4.73, "HISS": 4.54, "r²SCAN": 4.78}, "at mid-gap": {"HSE06": 3.96, "HISS": 4.17, "r²SCAN": 3.74}, "at the conduction edge": {"HSE06": 1.74, "HISS": 1.53, "r²SCAN": 1.96}}}, "reaction_energy_at_mid-gap_eV": {"exchanging atoms with H₂ molecules": {"HSE06": -1.69, "HISS": -1.91, "r²SCAN": -1.4}}, "effect on the gap of amorphous Si₃N₄": {"bare, it has a deep level in the gap; with the passivant, it is neutral across the gap": ["HSE06", "HISS", "r²SCAN"]}, "lowest_held_charges_as_the_Fermi_level_rises_through_that_gap": {"bare": {"HSE06": ["+1", "0", "−1"], "HISS": ["+1", "0", "−1"], "TASK": ["0", "−1"], "r²SCAN": ["0", "−1"]}, "passivated": {"HSE06": ["0"], "HISS": ["0"], "r²SCAN": ["0"]}}, "charge_transition_levels_eV": {"bare": {"+1/0": {"HSE06": 0.15, "HISS": 0.43, "TASK": -0.31, "r²SCAN": -0.25}, "0/−1": {"HSE06": 1.3, "HISS": 1.84, "TASK": 0.67, "r²SCAN": 0.73}}, "passivated": "No deep level was found."}, "agreement_of_the_functionals": {"spread_of_the_binding_energy_at_mid-gap": "0.43 eV, or 11% of HSE06's binding energy", "all_give_the_reaction_with_the_elements_one_sign": true, "all_give_one_effect_on_the_gap": true}, "bare_at_mid-gap_in_HSE06": [{"charge": "−1", "net_spin_moment_mu_B": 0, "atoms": [{"atom": "N88", "bonds_angstrom": {"Si151": 1.623, "Si156": 1.628}, "bond_angles_degrees": [124.8], "iao_charge": -1.18, "iao_charge_in_the_clean_stack": -1.05}], "largest_move_of_a_host_atom_angstrom": {"within 5 Å": 0.1, "beyond": 0.03}, "localised_orbitals": [{"eV": 0.49, "spin": "both", "filling": 1.0, "share_on_the_near_atoms": 0.77, "largest_shares": {"N88": 0.4, "N19": 0.14, "N63": 0.08}}, {"eV": 0.92, "spin": "both", "filling": 1.0, "share_on_the_near_atoms": 0.92, "largest_shares": {"N88": 0.57, "N27": 0.09}}], "included_correction_for_periodic_images_eV": 0.14}], "passivated_in_HSE06": [{"charge": "0", "net_spin_moment_mu_B": 0, "atoms": [{"atom": "N88", "bonds_angstrom": {"H89": 1.008, "Si151": 1.706, "Si156": 1.714}, "bond_angles_degrees": [115.1, 118.2, 126.0], "iao_charge": -1.05, "iao_charge_in_the_clean_stack": -1.05}, {"atom": "H89", "bonds_angstrom": {"N88": 1.008}, "iao_charge": 0.34, "iao_charge_in_the_clean_stack": 0.34}], "distances_across_the_defect_angstrom": {"N88–H89": 1.01}, "largest_move_of_a_host_atom_angstrom": {"within 5 Å": 0.01, "beyond": 0.01}, "included_correction_for_periodic_images_eV": 0.0, "near_atoms_angstrom": {"N88": [0.42, 0.01, -0.27], "H89": [-0.42, -0.01, 0.27], "Si156": [0.45, -1.05, -1.62], "Si151": [1.75, 0.89, 0.34], "N55": [-0.87, -2.13, -1.36], "H95": [-1.0, 2.19, 1.17], "N33": [1.37, 1.41, 1.97], "N27": [2.09, 2.1, -0.92], "N19": [2.09, -1.69, -1.59], "N10": [3.21, -0.02, 0.3], "N84": [0.37, -0.53, -3.2], "Si94": [0.18, 2.69, 1.9], "Si103": [-0.39, -3.39, -0.29], "H85": [1.04, 0.17, -3.49], "N59": [-1.36, -3.27, 1.11], "Si142": [3.46, -0.78, -1.23], "N62": [1.29, -3.58, 0.1], "Si139": [2.03, -3.35, -1.45], "Si118": [3.33, 1.94, -2.12]}}], "hydrogen's_vibrations_in_r²SCAN": {"charge": "0", "stretches_with_only_that_bond's_atoms_moving_per_cm": [{"bond": "N88–H89", "length_angstrom": 1.01, "with_H": {"harmonic": 3587, "anharmonic_fundamental": 3448}, "with_D": {"harmonic": 2621, "anharmonic_fundamental": 2546}}], "harmonic_modes_of_its_H_with_all_other_atoms_held_per_cm": [271, 1069, 3470], "their_zero_point_energy_eV": {"H": 0.298, "D": 0.211}}, "charges_tried_and_not_held_with_the_passivant": {"r²SCAN": {"+2": "a hole lay in the stack's own filled states, wholly or in part"}}, "run_times": ["r²SCAN relaxation in our DFT code, 10 runs (263 to 264 atoms): 37 to 409 s each on 16 vCPUs (AMD EPYC, AMD EPYC 9755, Intel Xeon, Intel Xeon 6975P-C, Intel Xeon Platinum 8488C).", "search of the defect's forms with the learned potential PET-MAD, 2 runs (263 to 264 atoms): 219 to 331 s each on 16 vCPUs (AMD EPYC).", "r²SCAN single point with a search for lower states in our DFT code, 6 runs (263 to 264 atoms): 89 to 1,839 s each on 16 vCPUs (AMD EPYC, AMD EPYC 9755, Intel Xeon, Intel Xeon 6975P-C).", "r²SCAN rough single points on the proposed forms in our DFT code, 2 runs (263 to 264 atoms): 47 to 69 s each on 16 vCPUs (AMD EPYC, Intel Xeon 6975P-C).", "HSE06 relaxation in our DFT code (264 atoms): 22 s on one H200.", "HSE06 single point with a search for lower states in our DFT code (264 atoms): 29 s on one H200.", "HSE06 relaxation in our DFT code, 6 runs (263 to 264 atoms): 211 to 2,493 s each on 16 vCPUs (AMD EPYC, AMD EPYC 9755, Intel Xeon, Intel Xeon Platinum 8259CL).", "HSE06 single point with a search for lower states in our DFT code, 4 runs (263 to 264 atoms): 381 to 1,518 s each on 32 vCPUs (AMD EPYC, Intel Xeon).", "HISS single point with a search for lower states in our DFT code, 4 runs (263 to 264 atoms): 785 to 1,786 s each on 32 vCPUs (AMD EPYC, Intel Xeon).", "HISS single point with a search for lower states in our DFT code (264 atoms): 62 s on one H200.", "TASK single point with a search for lower states in our DFT code, 4 runs (263 to 264 atoms): 92 to 956 s each on 16 vCPUs (AMD EPYC, Intel Xeon).", "relaxations with a learned potential, and not DFT (264 atoms): 7 s on one shared H100.", "r²SCAN displacements of hydrogen in our DFT code (264 atoms): 845 s on 16 vCPUs (Intel Xeon)."]}